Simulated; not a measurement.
{"formula": "Ta5Nb6Sb", "space_group": "Immm", "property": "optical response and colour of a metal", "method": {"name": "r²SCAN", "program": "dft", "known_error": "In our tests on 21 metals, its reflectance near 633 nm missed the measured one by 4 percentage points in the median, but by 19 to 28 in copper, TiN and AuAl₂, and in an earlier test by 38 in VN."}, "notes": ["The spectrum is that of independent particles, without local fields or spin–orbit coupling. The free electrons' damping isn't calculated, but taken as 0.1 eV. The transitions between bands are smeared by 0.1 eV, and their lifetimes, which would smooth peaks and dips, are left out.", "A reflectance is a flat surface's at normal incidence, and the colour is that of its mirror reflection in daylight. They and ε are means over polarisations. The film is free-standing and has that mean ε, and the sunlight is AM1.5G. The sphere is far smaller than the wavelength, and a value for a range is a mean over photon energy. The dip is the lowest clear local minimum from 390 to 750 nm, and its place is only rough.", "The lowest plasmon is taken as the first energy at which ε₁ rises through zero with an ε₂ under 2, or under 5 if that zero is sharp. The strongest peak of energy loss can lie far higher. Over 8 eV ε₁ often grazes zero, so the plasmon can be many eV wide, and another zero could have counted. Its energy hasn't been tested against measurement."], "values": {"unscreened_plasma_energy_of_free_electrons_eV": 4.25, "least_unscreened_plasma_energy_over_polarisations_eV": 3.48, "polarisation_of_plasmon_and_onset": "along b", "lowest_plasmon_eV": 21.03, "interband_onset_eV": null, "reflectance_percent": {"450 nm": 47, "550 nm": 51, "633 nm": 58, "650 nm": 61}, "permittivity_at_633_nm": {"ε1": -5.4, "ε2": 18}, "dip_in_reflectance": {"wavelength_nm": 430, "reflectance_percent": 47}, "interband_ε2": {"0.5 eV": 123, "0.75 eV": 67, "1 eV": 52, "1.25 eV": 37, "1.5 eV": 29, "2 eV": 17, "3 eV": 16, "5 eV": 18}, "plasmonic_quality_−ε1/ε2_at_633_nm": 0.31, "colour_CIELAB": {"L*": 77, "a*": 3, "b*": 5, "C*": 6}, "sunlight_absorbed_by_an_opaque_piece_percent": 36, "daylight_through_a_10_nm_film_percent": 26, "width_of_hyperbolic_range_eV": 0.0, "absorption_of_a_small_sphere_in_water_um2_per_um3": {"400 to 700 nm": 14, "700 to 1350 nm": 3.9}, "mean_interband_ε2_from_800_to_2500_nm": 55}, "structure": {"cell": {"a": 4.671, "b": 6.665, "c": 14.062}, "sites": [["Ta", "2a", 0, 0, 0], ["Ta", "4i", 0, 0, 0.3376], ["Ta", "4j", 0.5, 0, 0.1686], ["Nb", "4h", 0, 0.2647, 0.5], ["Nb", "8l", 0, 0.2445, 0.1696], ["Sb", "2d", 0.5, 0, 0.5]], "relaxed_in": "r²SCAN", "starting_structure": "a calculated one from the Alexandria database"}, "ground_state": {"method": "r²SCAN", "program": "dft", "energy_above_hull_meV_per_atom": 86, "magnetic_order": "none"}, "notes_on_the_results": {"notes": ["The free electrons' plasma energy is 4.25 eV (3.5 along a, 5.1 along b and 4.1 along c). The plasmon is given for light polarised along b, where the crystal conducts best. That polarisation's ε₁ first rises through zero at 2.36 eV, but with an ε₂ of 17 that is too damped to count as a plasmon. The lowest zero that is sharp, or has little loss, is the plasmon at 21.03 eV.", "Up to 8 eV, the mean ε₂ of the transitions between bands has a local peak of 19 at 4.4 eV. For light polarised along b, the ε₂ of the transitions between bands is already over 1 at 0.3 eV, the lowest energy that is looked at, so no onset is given. A clear window, in which it stays under 1 just above the plasmon, is looked for only where the plasmon lies under 5 eV.", "The absorption of a small sphere of it in water has no strong, clear peak between 0.5 and 5 eV, but rises to 30 μm² per μm³ by 5 eV. The sphere's plasmon needs ε₁ near −3.5 and a small ε₂.", "From 4.39 eV to 4.54 eV, ε₁ is negative for one polarisation and positive for another, and that is the widest of several such stretches. But to count as hyperbolic it has to be larger in size than ε₂ in both, and no such range is 0.05 eV wide. Within that stretch it comes nearest at 4.44 eV, where ε is −1.0 + 20i along a, 0.83 + 19i along b and 0.33 + 17i along c."]}, "run_times": {"this_property": ["r²SCAN single point with independent-particle optics (12 atoms, 243 k-points, 202 bands, k·p interpolation between the k-points): 3.7 min on 4 vCPUs (Intel Xeon)."]}}